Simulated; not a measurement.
{"formula": "Pb5Zr2Ti3O15", "space_group": "Pmm2", "property": "Pockels effect", "method": {"name": "r²SCAN perturbation theory for χ⁽²⁾, the Raman tensors, the Born charges and the vibrations at Γ, in a clamped cell at 0 K and at low optical frequency", "program": "The DFT code, with our own scripts for combining those by Veithen, Gonze and Ghosez's formula", "known_error": "The error of these figures isn't known, since our tests against measurement counted no such run."}, "notes": ["Where a cation has a lone pair, as Pb, Bi and Sn can, r²SCAN can greatly overstate the polar distortion, as it did in PbTiO₃ and Sn₂P₂S₆.", "The values leave out spin–orbit coupling.", "The remaining notes are on the crystal's structure and ground state.", "The gap in r²SCAN is typically 20 to 30% too narrow, by our tests."], "structure": {"cell": {"a": 3.986, "b": 19.749, "c": 4.356}, "sites": [["Pb", "1a", 0, 0, 0], ["Pb", "2g", 0, 0.2096, -0.0001], ["Pb", "2g", 0, 0.4034, -0.0016], ["Zr", "2h", 0.5, 0.1049, 0.4406], ["Ti", "1d", 0.5, 0.5, 0.447], ["Ti", "2h", 0.5, 0.3066, 0.4475], ["O", "1b", 0, 0.5, 0.3573], ["O", "1c", 0.5, 0, 0.3588], ["O", "1d", 0.5, 0.5, 0.8467], ["O", "2g", 0, 0.1051, 0.3404], ["O", "2g", 0, 0.3064, 0.3561], ["O", "2h", 0.5, 0.1039, 0.89], ["O", "2h", 0.5, 0.2108, 0.3495], ["O", "2h", 0.5, 0.3062, 0.8479], ["O", "2h", 0.5, 0.4034, 0.3455]], "relaxed_in": "r²SCAN", "starting_structure": "a calculated one from the Materials Project"}, "values": {"largest_r_pm_per_V": null, "largest_n3r_pm_per_V": null, "largest_n3r_over_the_permittivity_along_the_field_pm_per_V": null}, "ground_state": {"method": "r²SCAN", "program": "dft", "energy_above_hull_meV_per_atom": 27, "magnetic_order": "none"}, "notes_on_the_results": {"notes": ["This run failed a check, so its figures are only in these notes, as calculated, and aren't given as values. A polar vibration, at 15 cm⁻¹, is too near zero to tell whether the crystal would distort, since for such a vibration a real frequency under 20 cm⁻¹ can't be told from an imaginary one. That vibration's kinetic energy is 88% Pb. The polar vibrations' springs are so weak, above all that of the one at 15 cm⁻¹, that an error of 0.06 eV/Å² in the force constants could change the result by more than a quarter.", "The electrons' response keeps r²SCAN's own gap, which is about 2.4 eV on its k-mesh, though a mesh can miss the band edges. The cell is clamped, as above its acoustic resonances, so the part that a piezoelectric strain adds is left out.", "r in pm/V, with its electrons' and its ions' parts in brackets, and x, y and z along a, b and c: r₅₁ = +83.9 (+1.72, +82.2), r₄₂ = +27.1 (+1.55, +25.5), r₁₃ = +7.17 (+1.64, +5.53), r₂₃ = +7.03 (+1.46, +5.57), r₃₃ = +3.71 (−0.09, +3.80), and symmetry gives the rest.", "The largest coefficient for any polarisation of the light and direction of the field is 84.1 pm/V, for light polarised at θ = 45° from z and φ = 0° from x, and a field at θ = 86° from z and φ = 0° from x. The clamped permittivity along that field is 444.", "Of that coefficient, taken as positive, the electrons give +1.77 pm/V and the ions +82.4. The ions' largest parts come from the vibrations at 15 cm⁻¹ (+44.1 pm/V, with its kinetic energy 88% on Pb), 56 cm⁻¹ (+22.8 pm/V, with 36% on Pb, 35% on O and 29% on Zr) and 157 cm⁻¹ (+12.8 pm/V, with 49% on Ti and 46% on O). With the force constants stiffer by an assumed error of 0.06 eV/Å², the largest r would be about 61.3 pm/V. With them as much softer, it could change far more.", "The electrons' refractive index n at low frequency is 2.427 for light polarised along a, 2.438 along b and 2.366 along c. A field E changes the refractive index n by −n³rE/2.", "The product n³r reaches 1158 pm/V, for about the same light and field as r.", "The ratio of n³r to the clamped permittivity along the field reaches 8.89 pm/V, for light polarised at θ = 50° from z and φ = 0° from x, and a field at θ = 9° from z and φ = 0° from x. There n is 2.401, the clamped permittivity is 28.0, and r is 18.0 pm/V, of which the electrons give +1.17 pm/V and the ions +16.8. The ions' largest parts come from the vibrations at 15 cm⁻¹ (+6.47 pm/V, with its kinetic energy 88% on Pb) and 56 cm⁻¹ (+3.34 pm/V, with 36% on Pb, 35% on O and 29% on Zr). With the force constants stiffer by an assumed error of 0.06 eV/Å², the r in the largest n³r over the permittivity would be about 14.6 pm/V. With them as much softer, it could change far more."]}, "run_times": {"this_property": ["r²SCAN DFPT Raman tensors and χ⁽²⁾ with their ground state (25 atoms, 72 k-points, further k-points of its own for the field's response): 5.8 min on 16 vCPUs (AMD EPYC).", "r²SCAN DFPT Γ-point phonons, permittivity and Born charges with their ground state (25 atoms, 40 k-points, further k-points of its own for the field's response): 2.0 min on 16 vCPUs (AMD EPYC).", "r²SCAN DFPT Γ-point phonons with their ground state (25 atoms, 180 k-points): 5.2 min on 16 vCPUs (AMD EPYC).", "Together these used 3.5 vCPU-hours."]}}